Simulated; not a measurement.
{"formula": "ZnGa2Te4", "space_group": "I-4", "property": "point defect", "of": {"defect": "Si on Ga's site", "site": ["Ga", "2b", 0, 0, 0.5]}, "method": {"name": "r²SCAN+rVV10 supercell at one k-point, searched from several starting structures in PBEsol, corrected for its size, and set against HSE06's band edges", "program": "VASP 6.6.1, with our DFT code for the band edges and the permittivity, and pydefect 0.10.1 for the correction"}, "notes": ["Only the nearest neighbours are listed, so longer bonds may be left out.", "The remaining notes are on the crystal's structure and ground state.", "The gap in r²SCAN+rVV10 is typically 20 to 30% too narrow, by our tests.", "With spin–orbit coupling a gap in r²SCAN+rVV10 is usually too narrow, so it needn't be nearer the real one than the gap without."], "caution": "Some of these results are doubtful; see the notes after them.", "values": {"host_band_gap_eV": 1.8, "stable_charges": null, "transition_levels": [{"charges": "+1/-1", "above_valence_band_eV": null, "below_conduction_band_eV": null}], "formation_energy_with_fermi_level_at_valence_band_top_eV": {"+1": -0.23, "0": 1.38, "-1": 2.76}, "formation_energy_with_fermi_level_in_mid_gap_eV": 0.67, "growth_for_these_energies": {"favours_the_defect": "most", "chemical_potentials_from_elements_at_0_K_eV": {"Si": 0.0, "Ga": -0.79}, "in_equilibrium_with": ["solid ZnTe from the Materials Project", "solid Si₂Te₃ from our own calculations"]}, "capture_of_a_carrier": {"charge_before": -1, "captures": "hole", "zero_phonon_line_eV": 1.38, "relaxation_energy_eV": 1.05, "mean_phonon_energy_meV": null, "huang_rhys_factor": null, "classical_barrier_to_nonradiative_capture_eV": null, "emission_peak_if_radiative_eV": null, "emission_width_at_300_K_eV": null}}, "structure": {"cell": {"a": 5.971, "c": 11.811}, "sites": [["Zn", "2a", 0, 0, 0], ["Ga", "2b", 0, 0, 0.5], ["Ga", "2c", 0, 0.5, 0.25], ["Te", "8g", 0.2327, 0.2645, 0.6335]], "relaxed_in": "r²SCAN+rVV10", "starting_structure": "a calculated one from the Materials Project"}, "ground_state": {"method": "r²SCAN+rVV10", "program": "our DFT code", "energy_above_hull_meV_per_atom": 0, "magnetic_order": "none"}, "notes_on_the_results": {"notes": ["Charges from +1 to −1 were calculated, in a supercell of 56 atoms whose images lie 11.9 Å apart. There, at one mean-value k-point, away from Γ, VASP relaxed ten defect structures with PBEsol, and then, with r²SCAN+rVV10, the best at each charge that the defect held. A relaxation stops, often at its first step in the second functional, once it is predicted to gain under 4 meV more in the first or 8 meV in the second, and that gain is counted. One that runs out of steps may have up to 50 meV left. The size correction (after Kumagai and Oba) uses a static permittivity of 11.4 to 11.9 by axis. Of two sites it is on the one that is lowest at a charge of +1, by 0.01 eV in PBEsol. Its other charges were started only there, and on another site its levels may differ.", "Aligned by the mean electrostatic potential, HSE06's valence-band top lies 0.21 eV below r²SCAN+rVV10's, and its conduction-band bottom 0.22 eV above r²SCAN+rVV10's, whose gap is 1.37 eV with the supercell's settings. These values leave out spin–orbit coupling, which narrows the ground state's gap by 0.27 eV. Unless it is said below, a deep level stays put while those edges move, so its depth changes by that edge's shift.", "At a charge of +1, it has 4 Te at 2.55 Å, where Ga had 4 Te at 2.63 Å. At a charge of −1, it has 3 Te at 2.66 Å, 1 Zn at 3.00 Å and 1 Ga at 3.11 Å, where Ga had 4 Te at 2.63 Å (of which 1 Te is now 4.14 Å away), and lies 1.8 Å off the site.", "At a charge of −1 the defect can capture a hole from the valence-band top, which frees 1.38 eV. The atoms then rearrange, by 10.7 amu^½ Å in mass-weighted distance, and give 1.05 eV to phonons, so the emission peaks at 0.33 eV. Of that relaxation, 0.04 eV is the correction for the cell's size, mostly for the ions' polarisation beyond it. The motion and its forces are only those within the cell. An atom moves by 1.5 Å or more, so that distance is too long if a like site lies nearer. By the forces that set off that motion, the phonons' mean energy is 8 meV, and so the Huang–Rhys factor is 134. That makes the band 0.21 eV wide at half its height in the cold, and 0.55 eV at 300 K. The two states' parabolas cross 0.03 eV up, which is the classical barrier to capture without light. Any error in HSE06's gap passes into these energies. This capture is at the level (0/−1), 1.38 eV above the valence-band top and 0.42 eV below the conduction-band bottom. That isn't among the levels above, since the state at a charge of 0 misses being stable by 0.11 eV where it comes nearest. In that state, with one unpaired electron and 67% of the atoms' spin on one Si and three Te, it has 4 Te at 2.61 to 2.64 Å, where Ga had 4 Te at 2.63 Å. One pair of parabolas doesn't describe so long a move, so the phonons' energy, the Huang–Rhys factor and the barrier can't be trusted. By these energies so much of what the capture frees goes to phonons that it would hardly give light, so its peak and width are only for information. In our tests in GaN, this method's emission peaks were 0.15 to 0.9 eV too low.", "At a charge of −1 the extra electrons spread widely from each of the search's usual starting structures that settled in PBEsol, whose conduction band lies too low. So three distorted starting structures were relaxed again at a k-point where that band lies 0.23 eV higher. The lowest structure that kept those electrons localised was relaxed in r²SCAN+rVV10 at the usual k-point, and kept them there too.", "This method gives each carrier all of its band edge's move from r²SCAN to HSE06, or none of it, though a carrier may really take a part. Carriers in a wide orbital are given all of it, which raises the calculated state by 0.2 eV at a charge of 0, and may be too much. That leaves the list of stable charges and the level (+1/−1) unsettled.", "These numbers aren't settled, and are only for information. The charges that came out stable are +1 and −1. Counted from the valence-band top, the runs put the level (+1/−1) at 1.50 eV.", "With the Fermi level less than 0.23 eV above the valence-band top its energy is below zero, so it would form until it had pushed the Fermi level back."], "on_the_method": {"known_error": "Twenty donors' levels were 0.15 eV from measured ones on average, but the seven deeper than 0.1 eV were 0.4 off and the worst 1.4; formation energies were 0.5 eV off for Schottky and Frenkel pairs, nearly all in halides, and a like calculation of neutral oxygen vacancies was 0.8 eV off."}}, "run_times": {"this_property": ["Our DFT code, r²SCAN single point, 2 runs (7 atoms): 6 s (4×4×4 k-mesh) and 13 s (200 k-points) on 4 vCPUs.", "Our DFT code, r²SCAN single point with band energies, 2 runs (7 atoms, 4×4×4 k-mesh): 8 s (bands at 27 k-points) and 18 s (bands at 62 k-points) on 4 vCPUs.", "Our DFT code, HSE06 single point with band energies (7 atoms, 75 k-points, bands at 4 k-points): 1.8 min on 16 vCPUs (AMD EPYC).", "Our DFT code, r²SCAN single point with band energies (7 atoms, 5×5×5 k-mesh, bands at 4 k-points): 9 s on 4 vCPUs (AMD EPYC).", "Our DFT code, r²SCAN DFPT Γ-point phonons, permittivity and Born charges with their ground state (7 atoms, 75 k-points, 7×7×7 k-mesh for the density and further k-points of its own for the field's response): 65 s on 16 vCPUs (AMD EPYC).", "pydefect, finite-size charge corrections, 11 runs: 2 to 3 s each on 4 vCPUs, summing to 24 s.", "Its runs, timed or not, include those on the perfect crystal, and any on an element, but not those behind its hull of competing phases."]}}